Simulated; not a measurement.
{"formula": "AlPSe2S2", "space_group": "P222", "property": "Seebeck coefficient against doping and temperature", "of": {"carriers": "electrons"}, "method": {"name": "Boltzmann equation at a constant relaxation time, on HSE06's bands with spin–orbit coupling, as our own script fitted them to its levels and r²SCAN's", "program": "The DFT code and BoltzTraP2 26.3.1", "known_error": "In our only tests with gaps over 1 eV in r²SCAN, on three oxides and TiCoSb, whose gaps reach 2.2 eV, it fell short of all 14 measured coefficients, typically by a third. Our checks add no k-points between the lines that a note describes, so a value can occasionally be off by several times what they show, above all where many bands cross near an edge, as in a supercell."}, "notes": ["Each mass is that of one parabolic band with as many electrons and the same conductivity or Seebeck coefficient.", "The values without an axis are for grains of all orientations side by side.", "While one sign of carrier conducts, the coefficient depends on how the relaxation time changes with energy, and not on its length. The second set of values has scattering in proportion to the density of states, which in doped crystals missed measurements by more, nearly always falling short, and sometimes had the wrong sign.", "The highest power factor is sought among the dopings of 10¹⁷ to 10²¹ per cm³ that give the coefficient the carriers' own sign, and leave the Fermi level within 0.5 eV of the gap.", "Doping only moves the Fermi level in the static crystal's bands, which is crude at 10²¹ per cm³. Phonon drag and polarons are left out, and whether the crystal can be so doped or so heated isn't calculated.", "The remaining notes are on the crystal's structure and ground state.", "The gap in r²SCAN+rVV10 is typically 20 to 30% too narrow, by our tests."], "caution": "The crystal's structure or ground state is in some doubt; see the notes after the results.", "values": {"net_doping_per_cm3": [1e+18, 1e+19, 1e+20, 1e+21], "seebeck_coefficient_microvolt_per_K": {"300 K": [-538, -343, -170, -58], "600 K": [-650, -453, -261, -96], "900 K": [-700, -502, -306, -119]}, "seebeck_coefficient_with_scattering_by_density_of_states_microvolt_per_K": {"300 K": [-462, -266, -96, -27], "600 K": [-573, -376, -189, -51], "900 K": [-636, -439, -245, -80]}, "seebeck_coefficient_by_axis_microvolt_per_K": {"a": {"300 K": [-533, -338, -165, -57], "600 K": [-646, -448, -257, -93], "900 K": [-695, -497, -301, -114]}, "b": {"300 K": [-557, -361, -184, -52], "600 K": [-657, -459, -266, -94], "900 K": [-702, -504, -307, -118]}, "c": {"300 K": [-499, -302, -128, -92], "600 K": [-641, -444, -261, -122], "900 K": [-713, -515, -322, -144]}}, "conductivity_over_relaxation_time_1e18_per_ohm_m_s": {"300 K": [0.02, 0.2, 1.8, 13], "600 K": [0.016, 0.15, 1.5, 12], "900 K": [0.013, 0.13, 1.3, 10]}, "conductivity_over_relaxation_time_by_axis_1e18_per_ohm_m_s": {"a": {"300 K": [0.029, 0.29, 2.5, 18], "600 K": [0.022, 0.21, 2.0, 16], "900 K": [0.017, 0.17, 1.7, 14]}, "b": {"300 K": [0.024, 0.24, 2.3, 18], "600 K": [0.021, 0.21, 2.0, 16], "900 K": [0.018, 0.18, 1.7, 14]}, "c": {"300 K": [0.0071, 0.068, 0.5, 3.6], "600 K": [0.0043, 0.043, 0.39, 3.5], "900 K": [0.0036, 0.036, 0.35, 3.2]}}, "fermi_level_above_the_conduction_band_bottom_eV": {"300 K": [-0.1, -0.03, 0.04, 0.19], "600 K": [-0.26, -0.14, -0.01, 0.17], "900 K": [-0.45, -0.27, -0.09, 0.14]}, "conductivity_mass_in_electron_masses": {"300 K": [1.4, 1.4, 1.6, 2.1], "600 K": [1.8, 1.8, 1.9, 2.4], "900 K": [2.2, 2.2, 2.2, 2.7]}, "seebeck_mass_in_electron_masses": {"300 K": [1.4, 1.4, 1.6, 2.0], "600 K": [1.7, 1.7, 1.7, 1.7], "900 K": [1.7, 1.7, 1.6, 1.5]}, "highest_power_factor_over_relaxation_time_1e10_W_per_m_K2_s": {"300 K": 5.5, "600 K": 14, "900 K": 17}, "doping_at_that_power_factor_per_cm3": {"300 K": 3e+20, "600 K": 4e+20, "900 K": 5e+20}, "seebeck_coefficient_at_that_power_factor_microvolt_per_K": {"300 K": -118, "600 K": -153, "900 K": -177}, "gap_of_these_bands_eV": 2.5}, "structure": {"cell": {"a": 5.672, "b": 5.939, "c": 9.637}, "sites": [["Al", "1a", 0, 0, 0], ["Al", "1f", 0.5, 0, 0.5], ["P", "1b", 0.5, 0, 0], ["P", "1h", 0.5, 0.5, 0.5], ["Se", "4u", 0.275, 0.2716, 0.3749], ["S", "4u", 0.2748, 0.1989, 0.8847]], "relaxed_in": "r²SCAN+rVV10", "starting_structure": "a calculated one, made by putting other elements into a structure from the Materials Project or the Crystallography Open Database and relaxing it with the learned potential PET-OMat"}, "ground_state": {"method": "r²SCAN+rVV10", "program": "dft", "energy_above_hull_meV_per_atom": 35, "magnetic_order": "none"}, "notes_on_the_results": {"notes": ["The bands are r²SCAN's, corrected by a fit to HSE06's own levels at 38 k-points. Near the edges the fit misses a point that is left out of it by about 3 meV, on average.", "The bands have a gap of 2.50 eV, against a gap of 1.85 eV in r²SCAN with spin–orbit coupling.", "Within 0.3 eV of their bottom, the conduction bands have minima at the zone-boundary point k = (0.5, 0.5, 0) (one valley) and at Γ (one valley, 0.16 eV higher). Here k is in the reciprocal axes of the conventional cell. Valleys with a barrier of under 15 meV between them count as one. Where two bands cross, the interpolation can make the crossing look like a valley.", "The sums count the calculated bands' states within 1.2 eV of the band edges, with BoltzTraP2's limit on the Fermi function's argument (fd._FD_XMAX) set to 60. For the second set, our script finds the mean squared velocity at each energy in bins of 0.005 meV, on up to eight randomly shifted k-meshes.", "BoltzTraP2 interpolated the bands from 328 k-points that symmetry leaves distinct, and misses further points near the edges by about 1 meV. The crystal's lattice planes lie up to 9.6 Å apart, so each k-point near a band edge was put on a line of 12 across the zone, at right angles to those planes. As a check, the sums were repeated with lines of half as many, and with a Fourier series that is smoother from one line to the next, each time with other random shifts. That changes the given tables of Seebeck coefficients and conductivities by 1% or less, with a coefficient's size taken as at least 86 μV/K and at most 500.", "The remaining notes are on the crystal's structure and ground state.", "The crystal's relaxation moved far from the starting structure."]}, "run_times": {"this_property": ["r²SCAN single point, 2 runs (12 atoms): 11 s (120 k-points) and 12 s (36 k-points) on 4 vCPUs (AMD EPYC).", "r²SCAN single point with band energies, 2 runs (12 atoms, 36 k-points): 17 s (bands at 26 k-points) and 22 s (bands at 67 k-points) on 4 vCPUs.", "r²SCAN+SOC single point with band energies, 5 runs (12 atoms, 36 k-points): from 13 s (bands at 4 k-points) to 62 s (bands at 134 k-points) on 16 vCPUs, summing to 2.1 min.", "Gaussian-process model of a hybrid's correction to the bands, 3 runs: 1 to 2 s each on 4 vCPUs (Intel Xeon), summing to 4 s.", "HSE06+SOC single point with band energies, 2 runs (12 atoms, 18 k-points, light settings): 2.0 min (bands at 12 k-points) and 2.8 min (bands at 18 k-points) on 16 vCPUs (AMD EPYC).", "r²SCAN+SOC single point with band energies, 2 runs (12 atoms, 36 k-points): 66 s (bands at 97 k-points) and 1.7 min (bands at 98 k-points) on 16 vCPUs (Intel Xeon).", "BoltzTraP2, band interpolation and Boltzmann transport, 3 runs (12 atoms, 14 bands): from 14 s to 15 s (both of those: 328 irreducible k-points) on 4 vCPUs (AMD EPYC), summing to 44 s.", "BoltzTraP2, band interpolation and search for valleys (12 atoms, 14 bands, 139 irreducible k-points): 3 s on 4 vCPUs (AMD EPYC).", "Together these used 2.7 vCPU-hours."]}}